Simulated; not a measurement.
{"material": "amorphous GeO₂ on GaN", "family": "amorphous insulators on GaN and silicon carbide", "design": {"channel": "GaN", "host": "Ge", "guest": null, "share": 0.3, "nitrogen": 0}, "what": "one periodic stack of amorphous GeO₂ and GaN(0001), with two interfaces", "formula": "Ga120Ge40H18N120O89", "method": "Quenched from the melt with the learned potential PET-MAD, and partly relaxed in r²SCAN with the channel's inner planes held. The barriers use this stack's line-up, HSE06 edges for the channel, and dielectric-dependent PBE0 edges for the vibrating glass. The channel is two mirrored halves, whose backs are capped with hydrogen and face each other across a gap.", "check_against_measurements": {"summary": "Barriers for holes were compared with 18 photoemission values from three groups, mostly of simple oxides on GaN. A change of insulator within one group's values was 0.63 eV off, against 1.03 eV for predicting no change, but among the metal oxides alone it was hardly better than predicting no change. Barriers for electrons failed the same check (1.6 eV off, no better than no change), and oxynitrides, the interface's own dipole and the other properties are unchecked.", "properties": {"barrier for holes": {"bar": "missed, with an error in a change of 0.63 eV, where 0.5 was allowed and predicting no change gives 1.03", "least_change_taken_as_resolved": "0.65 eV"}}, "failed": {"barrier for electrons": "an error in a change of 1.63 eV, against a bar of 0.50 and 1.60 for predicting no change"}}, "known_limit": "Against 12 measured cases on GaN and SiC, ten of this method's conduction edges were within about 0.8 eV, as often high as low. MgO's was about 3 eV too low, and that of an oxide of Al and Ti 1.5 eV too high. So a change in the barrier for electrons between insulators was no better than predicting none.", "caveats": ["By our own rule, a cell is partly crystallised if its cations' strongest Bragg peak is over half a perfect crystal's. Glassy ones have 0.15 to 0.4 of it, and some lie between.", "The hybrid's gaps of these glasses can miss those of real films by about 2 eV either way. Silica's is 9.9 eV against a measured 8.9 (Afanas'ev and Stesmans, 2000), and MgO's barriers on GaN are 2.3 eV for holes and 0.1 for electrons, against a measured 1.2 and 2.8 (Supardan and colleagues, 2019)."], "quench_ps": 13.8, "partly_crystallised": false, "strongest_bragg_peak_of_the_cations": 0.271, "barriers_ev": {"electrons": 1.258, "holes": 2.233}, "r2scan_gap_at_one_k_point_ev": 2.163, "largest_force_left_ev_angstrom": 0.12, "structure_from_learned_potential": {"lattice_angstrom": [[9.567, 5.524, 0.0], [-9.567, 5.524, 0.0], [0.0, 0.0, 48.529]], "sites_fractional": [["Ga", 0.0043, 0.5008, 0.5806], ["Ga", 0.1694, 0.8401, 0.5792], ["Ga", 0.0014, 0.0008, 0.5767], ["Ga", 0.1679, 0.3333, 0.5778], ["Ga", 0.335, 0.673, 0.5796], ["Ga", 0.339, 0.1743, 0.5784], ["Ga", 0.513, 0.5055, 0.579], ["Ga", 0.6749, 0.8346, 0.5748], ["Ga", 0.5098, 0.0067, 0.5783], ["Ga", 0.6681, 0.3373, 0.5779], ["Ga", 0.8424, 0.6674, 0.5794], ["Ga", 0.8381, 0.1702, 0.5764], ["N", 0.1692, 0.6706, 0.5664], ["N", 0.3412, 0.0061, 0.5666], ["N", 0.1703, 0.1679, 0.5646], ["N", 0.3398, 0.5055, 0.5679], ["N", 0.5016, 0.8356, 0.565], ["N", 0.5044, 0.3371, 0.564], ["N", 0.6774, 0.6684, 0.564], ["N", 0.8367, 0.0052, 0.5633], ["N", 0.6707, 0.1717, 0.5647], ["N", 0.8376, 0.4969, 0.5653], ["N", 0.0038, 0.8353, 0.5641], ["N", 0.0051, 0.3362, 0.5642], ["Ga", 0.1663, 0.6667, 0.5256], ["Ga", 0.3342, 0.0009, 0.5255], ["Ga", 0.1671, 0.1666, 0.5246], ["Ga", 0.3348, 0.5012, 0.5258], ["Ga", 0.4994, 0.8335, 0.5247], ["Ga", 0.5007, 0.3338, 0.5245], ["Ga", 0.6688, 0.6661, 0.5245], ["Ga", 0.8342, 0.0011, 0.5238], ["Ga", 0.667, 0.1676, 0.5246], ["Ga", 0.8341, 0.4994, 0.5252], ["Ga", 0.0001, 0.8328, 0.5247], ["Ga", 0.0007, 0.3342, 0.5246], ["N", 0.0, 0.5, 0.5115], ["N", 0.1667, 0.8333, 0.5115], ["N", 0.0, 0.0, 0.5115], ["N", 0.1667, 0.3333, 0.5115], ["N", 0.3333, 0.6667, 0.5115], ["N", 0.3333, 0.1667, 0.5115], ["N", 0.5, 0.5, 0.5115], ["N", 0.6667, 0.8333, 0.5115], ["N", 0.5, 0.0, 0.5115], ["N", 0.6667, 0.3333, 0.5115], ["N", 0.8333, 0.6667, 0.5115], ["N", 0.8333, 0.1667, 0.5115], ["Ga", 0.0, 0.5, 0.4711], ["Ga", 0.1667, 0.8333, 0.4711], ["Ga", 0.0, 0.0, 0.4711], ["Ga", 0.1667, 0.3333, 0.4711], ["Ga", 0.3333, 0.6667, 0.4711], ["Ga", 0.3333, 0.1667, 0.4711], ["Ga", 0.5, 0.5, 0.4711], ["Ga", 0.6667, 0.8333, 0.4711], ["Ga", 0.5, 0.0, 0.4711], ["Ga", 0.6667, 0.3333, 0.4711], ["Ga", 0.8333, 0.6667, 0.4711], ["Ga", 0.8333, 0.1667, 0.4711], ["N", 0.1667, 0.6667, 0.4579], ["N", 0.3333, 1.0, 0.4579], ["N", 0.1667, 0.1667, 0.4579], ["N", 0.3333, 0.5, 0.4579], ["N", 0.5, 0.8333, 0.4579], ["N", 0.5, 0.3333, 0.4579], ["N", 0.6667, 0.6667, 0.4579], ["N", 0.8333, 1.0, 0.4579], ["N", 0.6667, 0.1667, 0.4579], ["N", 0.8333, 0.5, 0.4579], ["N", 0.0, 0.8333, 0.4579], ["N", 1.0, 0.3333, 0.4579], ["Ga", 0.1667, 0.6667, 0.4176], ["Ga", 0.3333, 1.0, 0.4176], ["Ga", 0.1667, 0.1667, 0.4176], ["Ga", 0.3333, 0.5, 0.4176], ["Ga", 0.5, 0.8333, 0.4176], ["Ga", 0.5, 0.3333, 0.4176], ["Ga", 0.6667, 0.6667, 0.4176], ["Ga", 0.8333, 1.0, 0.4176], ["Ga", 0.6667, 0.1667, 0.4176], ["Ga", 0.8333, 0.5, 0.4176], ["Ga", 0.0, 0.8333, 0.4176], ["Ga", 1.0, 0.3333, 0.4176], ["N", 0.0, 0.5, 0.4044], ["N", 0.1667, 0.8333, 0.4044], ["N", 0.0, 0.0, 0.4044], ["N", 0.1667, 0.3333, 0.4044], ["N", 0.3333, 0.6667, 0.4044], ["N", 0.3333, 0.1667, 0.4044], ["N", 0.5, 0.5, 0.4044], ["N", 0.6667, 0.8333, 0.4044], ["N", 0.5, 0.0, 0.4044], ["N", 0.6667, 0.3333, 0.4044], ["N", 0.8333, 0.6667, 0.4044], ["N", 0.8333, 0.1667, 0.4044], ["Ga", 0.0, 0.5, 0.3641], ["Ga", 0.1667, 0.8333, 0.3641], ["Ga", 0.0, 0.0, 0.3641], ["Ga", 0.1667, 0.3333, 0.3641], ["Ga", 0.3333, 0.6667, 0.3641], ["Ga", 0.3333, 0.1667, 0.3641], ["Ga", 0.5, 0.5, 0.3641], ["Ga", 0.6667, 0.8333, 0.3641], ["Ga", 0.5, 0.0, 0.3641], ["Ga", 0.6667, 0.3333, 0.3641], ["Ga", 0.8333, 0.6667, 0.3641], ["Ga", 0.8333, 0.1667, 0.3641], ["N", 0.1667, 0.6667, 0.3509], ["N", 0.3333, 1.0, 0.3509], ["N", 0.1667, 0.1667, 0.3509], ["N", 0.3333, 0.5, 0.3509], ["N", 0.5, 0.8333, 0.3509], ["N", 0.5, 0.3333, 0.3509], ["N", 0.6667, 0.6667, 0.3509], ["N", 0.8333, 1.0, 0.3509], ["N", 0.6667, 0.1667, 0.3509], ["N", 0.8333, 0.5, 0.3509], ["N", 0.0, 0.8333, 0.3509], ["N", 1.0, 0.3333, 0.3509], ["H", 0.3333, 1.0, 0.3299], ["H", 0.1667, 0.1667, 0.3299], ["H", 0.3333, 0.5, 0.3299], ["H", 0.5, 0.8333, 0.3299], ["H", 0.6667, 0.6667, 0.3299], ["H", 0.6667, 0.1667, 0.3299], ["H", 0.8333, 0.5, 0.3299], ["H", 0.0, 0.8333, 0.3299], ["H", 1.0, 0.3333, 0.3299], ["Ga", 0.0091, 0.5103, 0.0046], ["Ga", 0.1641, 0.8285, 0.0012], ["Ga", 0.0022, 0.002, 0.0009], ["Ga", 0.1686, 0.3337, 0.0001], ["Ga", 0.3353, 0.6653, 0.0012], ["Ga", 0.3297, 0.1553, 0.9986], ["Ga", 0.4982, 0.5011, 0.9967], ["Ga", 0.6678, 0.8322, 0.9994], ["Ga", 0.5032, 0.9988, 0.0001], ["Ga", 0.6701, 0.332, 0.9999], ["Ga", 0.8329, 0.6641, 0.9991], ["Ga", 0.8328, 0.1678, 0.0008], ["N", 0.1736, 0.6691, 0.0161], ["N", 0.3337, 0.9929, 0.0137], ["N", 0.1694, 0.1664, 0.013], ["N", 0.3348, 0.498, 0.0142], ["N", 0.5029, 0.8333, 0.0131], ["N", 0.4993, 0.3297, 0.0099], ["N", 0.6651, 0.6645, 0.0125], ["N", 0.8352, 0.0019, 0.0135], ["N", 0.6672, 0.1674, 0.0138], ["N", 0.8355, 0.4986, 0.0133], ["N", 0.9969, 0.8336, 0.0132], ["N", 0.9998, 0.3357, 0.0128], ["Ga", 0.1687, 0.6678, 0.0551], ["Ga", 0.3337, 0.9992, 0.0535], ["Ga", 0.1674, 0.1667, 0.0532], ["Ga", 0.3341, 0.4998, 0.0534], ["Ga", 0.5005, 0.8334, 0.0532], ["Ga", 0.4995, 0.3336, 0.052], ["Ga", 0.6654, 0.666, 0.0526], ["Ga", 0.8332, 0.9995, 0.0535], ["Ga", 0.6667, 0.1668, 0.0537], ["Ga", 0.833, 0.5, 0.0539], ["Ga", 0.9991, 0.8332, 0.0534], ["Ga", 0.0004, 0.3329, 0.0537], ["N", 0.0, 0.5, 0.0667], ["N", 0.1667, 0.8333, 0.0667], ["N", 0.0, 0.0, 0.0667], ["N", 0.1667, 0.3333, 0.0667], ["N", 0.3333, 0.6667, 0.0667], ["N", 0.3333, 0.1667, 0.0667], ["N", 0.5, 0.5, 0.0667], ["N", 0.6667, 0.8333, 0.0667], ["N", 0.5, 0.0, 0.0667], ["N", 0.6667, 0.3333, 0.0667], ["N", 0.8333, 0.6667, 0.0667], ["N", 0.8333, 0.1667, 0.0667], ["Ga", 0.0, 0.5, 0.107], ["Ga", 0.1667, 0.8333, 0.107], ["Ga", 0.0, 0.0, 0.107], ["Ga", 0.1667, 0.3333, 0.107], ["Ga", 0.3333, 0.6667, 0.107], ["Ga", 0.3333, 0.1667, 0.107], ["Ga", 0.5, 0.5, 0.107], ["Ga", 0.6667, 0.8333, 0.107], ["Ga", 0.5, 0.0, 0.107], ["Ga", 0.6667, 0.3333, 0.107], ["Ga", 0.8333, 0.6667, 0.107], ["Ga", 0.8333, 0.1667, 0.107], ["N", 0.1667, 0.6667, 0.1202], ["N", 0.3333, 1.0, 0.1202], ["N", 0.1667, 0.1667, 0.1202], ["N", 0.3333, 0.5, 0.1202], ["N", 0.5, 0.8333, 0.1202], ["N", 0.5, 0.3333, 0.1202], ["N", 0.6667, 0.6667, 0.1202], ["N", 0.8333, 1.0, 0.1202], ["N", 0.6667, 0.1667, 0.1202], ["N", 0.8333, 0.5, 0.1202], ["N", 0.0, 0.8333, 0.1202], ["N", 1.0, 0.3333, 0.1202], ["Ga", 0.1667, 0.6667, 0.1606], ["Ga", 0.3333, 1.0, 0.1606], ["Ga", 0.1667, 0.1667, 0.1606], ["Ga", 0.3333, 0.5, 0.1606], ["Ga", 0.5, 0.8333, 0.1606], ["Ga", 0.5, 0.3333, 0.1606], ["Ga", 0.6667, 0.6667, 0.1606], ["Ga", 0.8333, 1.0, 0.1606], ["Ga", 0.6667, 0.1667, 0.1606], ["Ga", 0.8333, 0.5, 0.1606], ["Ga", 0.0, 0.8333, 0.1606], ["Ga", 1.0, 0.3333, 0.1606], ["N", 0.0, 0.5, 0.1737], ["N", 0.1667, 0.8333, 0.1737], ["N", 0.0, 0.0, 0.1737], ["N", 0.1667, 0.3333, 0.1737], ["N", 0.3333, 0.6667, 0.1737], ["N", 0.3333, 0.1667, 0.1737], ["N", 0.5, 0.5, 0.1737], ["N", 0.6667, 0.8333, 0.1737], ["N", 0.5, 0.0, 0.1737], ["N", 0.6667, 0.3333, 0.1737], ["N", 0.8333, 0.6667, 0.1737], ["N", 0.8333, 0.1667, 0.1737], ["Ga", 0.0, 0.5, 0.2141], ["Ga", 0.1667, 0.8333, 0.2141], ["Ga", 0.0, 0.0, 0.2141], ["Ga", 0.1667, 0.3333, 0.2141], ["Ga", 0.3333, 0.6667, 0.2141], ["Ga", 0.3333, 0.1667, 0.2141], ["Ga", 0.5, 0.5, 0.2141], ["Ga", 0.6667, 0.8333, 0.2141], ["Ga", 0.5, 0.0, 0.2141], ["Ga", 0.6667, 0.3333, 0.2141], ["Ga", 0.8333, 0.6667, 0.2141], ["Ga", 0.8333, 0.1667, 0.2141], ["N", 0.1667, 0.6667, 0.2273], ["N", 0.3333, 1.0, 0.2273], ["N", 0.1667, 0.1667, 0.2273], ["N", 0.3333, 0.5, 0.2273], ["N", 0.5, 0.8333, 0.2273], ["N", 0.5, 0.3333, 0.2273], ["N", 0.6667, 0.6667, 0.2273], ["N", 0.8333, 1.0, 0.2273], ["N", 0.6667, 0.1667, 0.2273], ["N", 0.8333, 0.5, 0.2273], ["N", 0.0, 0.8333, 0.2273], ["N", 1.0, 0.3333, 0.2273], ["H", 0.3333, 1.0, 0.2483], ["H", 0.1667, 0.1667, 0.2483], ["H", 0.3333, 0.5, 0.2483], ["H", 0.5, 0.8333, 0.2483], ["H", 0.6667, 0.6667, 0.2483], ["H", 0.6667, 0.1667, 0.2483], ["H", 0.8333, 0.5, 0.2483], ["H", 0.0, 0.8333, 0.2483], ["H", 1.0, 0.3333, 0.2483], ["Ge", 0.7755, 0.491, 0.941], ["Ge", 0.6349, 0.614, 0.8411], ["O", 0.753, 0.3586, 0.7131], ["O", 0.5428, 0.2091, 0.761], ["O", 0.7593, 0.595, 0.965], ["O", 0.9772, 0.9833, 0.8437], ["O", 0.1979, 0.6248, 0.869], ["O", 0.0052, 0.8728, 0.7417], ["O", 0.4414, 0.3006, 0.8744], ["O", 0.2576, 0.4989, 0.9156], ["Ge", 0.0767, 0.8084, 0.7663], ["Ge", 0.064, 0.7305, 0.9365], ["O", 0.1223, 0.9244, 0.7942], ["Ge", 0.6195, 0.3963, 0.8822], ["O", 0.2526, 0.1342, 0.7494], ["O", 0.0511, 0.5649, 0.7188], ["Ge", 0.1039, 0.1519, 0.8312], ["O", 0.5204, 0.0194, 0.9626], ["O", 0.9587, 0.9691, 0.6124], ["O", 0.9458, 0.5527, 0.9275], ["O", 0.304, 0.5937, 0.6673], ["Ge", 0.9102, 0.4013, 0.7296], ["O", 0.9827, 0.0141, 0.962], ["O", 0.4208, 0.7717, 0.8342], ["O", 0.8983, 0.3796, 0.7653], ["O", 0.1517, 0.0978, 0.6554], ["O", 0.3529, 0.7078, 0.7209], ["Ge", 0.2012, 0.6586, 0.7398], ["O", 0.4294, 0.0197, 0.8023], ["O", 0.8125, 0.1496, 0.9625], ["O", 0.3045, 0.6456, 0.9644], ["Ge", 0.2444, 0.2541, 0.638], ["O", 0.0665, 0.4858, 0.6154], ["O", 0.0973, 0.6681, 0.6568], ["O", 0.1883, 0.292, 0.8548], ["O", 0.643, 0.0237, 0.6996], ["O", 0.176, 0.5506, 0.7679], ["Ge", 0.5397, 0.8492, 0.8608], ["O", 0.4006, 0.0467, 0.7124], ["O", 0.4195, 0.5446, 0.8693], ["O", 0.5939, 0.0233, 0.8628], ["O", 0.2358, 0.8499, 0.9259], ["Ge", 0.819, 0.0067, 0.9492], ["O", 0.6428, 0.3139, 0.6174], ["O", 0.6703, 0.7979, 0.8517], ["O", 0.5715, 0.0216, 0.6172], ["O", 0.66, 0.8149, 0.6116], ["Ge", 0.8865, 0.2521, 0.8209], ["O", 0.9392, 0.0674, 0.7575], ["O", 0.6806, 0.7803, 0.756], ["Ge", 0.359, 0.5806, 0.7004], ["O", 0.8867, 0.0124, 0.9155], ["O", 0.3607, 0.2337, 0.6147], ["O", 0.5682, 0.1662, 0.6626], ["Ge", 0.2443, 0.734, 0.8391], ["O", 0.0631, 0.7097, 0.9721], ["O", 0.8413, 0.2011, 0.6145], ["O", 0.4873, 0.334, 0.716], ["O", 0.7459, 0.598, 0.7215], ["Ge", 0.3068, 0.0338, 0.9317], ["Ge", 0.0229, 0.9836, 0.9263], ["Ge", 0.9775, 0.9789, 0.6475], ["O", 0.9581, 0.6359, 0.7741], ["O", 0.5786, 0.8256, 0.6621], ["Ge", 0.0848, 0.2843, 0.6993], ["O", 0.734, 0.163, 0.913], ["O", 0.6432, 0.4273, 0.9172], ["O", 0.1486, 0.6836, 0.8097], ["Ge", 0.3696, 0.3801, 0.8543], ["O", 0.7048, 0.3218, 0.9598], ["O", 0.1609, 0.3442, 0.963], ["Ge", 0.6584, 0.438, 0.7031], ["O", 0.7776, 0.7065, 0.8186], ["O", 0.972, 0.4314, 0.8184], ["O", 0.2509, 0.8965, 0.8455], ["O", 0.9553, 0.8193, 0.659], ["O", 0.2604, 0.1481, 0.8242], ["O", 0.1909, 0.077, 0.9135], ["O", 0.3743, 0.8885, 0.666], ["Ge", 0.7291, 0.177, 0.8766], ["Ge", 0.4957, 0.0278, 0.6863], ["O", 0.2681, 0.0614, 0.9652], ["O", 0.5289, 0.615, 0.7041], ["Ge", 0.7218, 0.9425, 0.6823], ["Ge", 0.6221, 0.1538, 0.9402], ["Ge", 0.7626, 0.9576, 0.7663], ["O", 0.1368, 0.2913, 0.6156], ["O", 0.1736, 0.8629, 0.6164], ["Ge", 0.2717, 0.7197, 0.6534], ["O", 0.6987, 0.5667, 0.869], ["O", 0.4774, 0.1379, 0.9199], ["Ge", 0.3251, 0.6087, 0.8879], ["O", 0.0783, 0.1253, 0.7066], ["O", 0.9635, 0.8052, 0.9253], ["Ge", 0.072, 0.0531, 0.7388], ["O", 0.6634, 0.4611, 0.6669], ["O", 0.01, 0.2017, 0.8096], ["O", 0.0973, 0.3148, 0.6633], ["O", 0.8531, 0.3183, 0.6567], ["Ge", 0.683, 0.7132, 0.7232], ["O", 0.3907, 0.371, 0.6573], ["O", 0.7862, 0.8687, 0.7051], ["O", 0.8727, 0.2046, 0.8567], ["Ge", 0.7003, 0.2128, 0.6369], ["Ge", 0.027, 0.5291, 0.7874], ["Ge", 0.271, 0.995, 0.8154], ["Ge", 0.9957, 0.3338, 0.6359], ["Ge", 0.8216, 0.8785, 0.8265], ["O", 0.8971, 0.6341, 0.6131], ["Ge", 0.4184, 0.1792, 0.7351], ["O", 0.865, 0.0371, 0.6606], ["O", 0.7624, 0.9519, 0.803], ["O", 0.4911, 0.4683, 0.8263], ["Ge", 0.586, 0.1099, 0.783], ["O", 0.9395, 0.271, 0.7153], ["O", 0.7065, 0.3175, 0.8684], ["Ge", 0.5445, 0.3977, 0.6388], ["O", 0.4694, 0.7786, 0.8931], ["O", 0.5796, 0.5227, 0.614], ["O", 0.2427, 0.4151, 0.7133], ["O", 0.455, 0.4955, 0.96], ["Ge", 0.0252, 0.7473, 0.6357], ["O", 0.2254, 0.8204, 0.7508], ["O", 0.6431, 0.0171, 0.7618], ["O", 0.6865, 0.8512, 0.9616], ["Ge", 0.3031, 0.4987, 0.9505], ["O", 0.7139, 0.185, 0.809], ["O", 0.3669, 0.7383, 0.6199], ["Ge", 0.5513, 0.8565, 0.6283]]}, "structure_after_r2scan": {"lattice_angstrom": [[9.567, 5.524, 0.0], [-9.567, 5.524, 0.0], [0.0, 0.0, 48.529]], "sites_fractional": [["Ga", 0.0016, 0.5001, 0.5803], ["Ga", 0.1657, 0.8383, 0.5793], ["Ga", 0.9975, 0.9986, 0.5766], ["Ga", 0.1645, 0.3317, 0.5776], ["Ga", 0.3316, 0.6713, 0.5795], ["Ga", 0.3351, 0.1727, 0.5783], ["Ga", 0.5096, 0.504, 0.5788], ["Ga", 0.6716, 0.833, 0.5749], ["Ga", 0.5063, 0.005, 0.5782], ["Ga", 0.6645, 0.3354, 0.5778], ["Ga", 0.8388, 0.6652, 0.5792], ["Ga", 0.8352, 0.1695, 0.5761], ["N", 0.1667, 0.6699, 0.5663], ["N", 0.3377, 0.0046, 0.5667], ["N", 0.1666, 0.1661, 0.5646], ["N", 0.3366, 0.504, 0.5678], ["N", 0.4987, 0.8344, 0.565], ["N", 0.5012, 0.3355, 0.564], ["N", 0.6744, 0.6672, 0.564], ["N", 0.8334, 0.0038, 0.5634], ["N", 0.6673, 0.17, 0.5646], ["N", 0.8342, 0.4951, 0.5652], ["N", 0.0006, 0.8334, 0.5641], ["N", 0.0026, 0.3355, 0.564], ["Ga", 0.1662, 0.6668, 0.5256], ["Ga", 0.334, 0.0008, 0.5255], ["Ga", 0.1668, 0.1665, 0.5246], ["Ga", 0.3345, 0.501, 0.5257], ["Ga", 0.4992, 0.8335, 0.5247], ["Ga", 0.5006, 0.3337, 0.5245], ["Ga", 0.6686, 0.666, 0.5245], ["Ga", 0.834, 0.0011, 0.5239], ["Ga", 0.6668, 0.1676, 0.5245], ["Ga", 0.8339, 0.4994, 0.5252], ["Ga", 0.9997, 0.8327, 0.5247], ["Ga", 0.0006, 0.3343, 0.5245], ["N", 0.0, 0.5, 0.5115], ["N", 0.1667, 0.8333, 0.5115], ["N", 0.0, 0.0, 0.5115], ["N", 0.1667, 0.3333, 0.5115], ["N", 0.3333, 0.6667, 0.5115], ["N", 0.3333, 0.1667, 0.5115], ["N", 0.5, 0.5, 0.5115], ["N", 0.6667, 0.8333, 0.5115], ["N", 0.5, 0.0, 0.5115], ["N", 0.6667, 0.3333, 0.5115], ["N", 0.8333, 0.6667, 0.5115], ["N", 0.8333, 0.1667, 0.5115], ["Ga", 0.0, 0.5, 0.4711], ["Ga", 0.1667, 0.8333, 0.4711], ["Ga", 0.0, 0.0, 0.4711], ["Ga", 0.1667, 0.3333, 0.4711], ["Ga", 0.3333, 0.6667, 0.4711], ["Ga", 0.3333, 0.1667, 0.4711], ["Ga", 0.5, 0.5, 0.4711], ["Ga", 0.6667, 0.8333, 0.4711], ["Ga", 0.5, 0.0, 0.4711], ["Ga", 0.6667, 0.3333, 0.4711], ["Ga", 0.8333, 0.6667, 0.4711], ["Ga", 0.8333, 0.1667, 0.4711], ["N", 0.1667, 0.6667, 0.4579], ["N", 0.3333, 1.0, 0.4579], ["N", 0.1667, 0.1667, 0.4579], ["N", 0.3333, 0.5, 0.4579], ["N", 0.5, 0.8333, 0.4579], ["N", 0.5, 0.3333, 0.4579], ["N", 0.6667, 0.6667, 0.4579], ["N", 0.8333, 1.0, 0.4579], ["N", 0.6667, 0.1667, 0.4579], ["N", 0.8333, 0.5, 0.4579], ["N", 0.0, 0.8333, 0.4579], ["N", 1.0, 0.3333, 0.4579], ["Ga", 0.1667, 0.6667, 0.4176], ["Ga", 0.3333, 1.0, 0.4176], ["Ga", 0.1667, 0.1667, 0.4176], ["Ga", 0.3333, 0.5, 0.4176], ["Ga", 0.5, 0.8333, 0.4176], ["Ga", 0.5, 0.3333, 0.4176], ["Ga", 0.6667, 0.6667, 0.4176], ["Ga", 0.8333, 1.0, 0.4176], ["Ga", 0.6667, 0.1667, 0.4176], ["Ga", 0.8333, 0.5, 0.4176], ["Ga", 0.0, 0.8333, 0.4176], ["Ga", 1.0, 0.3333, 0.4176], ["N", 0.0, 0.5, 0.4044], ["N", 0.1667, 0.8333, 0.4044], ["N", 0.0, 0.0, 0.4044], ["N", 0.1667, 0.3333, 0.4044], ["N", 0.3333, 0.6667, 0.4044], ["N", 0.3333, 0.1667, 0.4044], ["N", 0.5, 0.5, 0.4044], ["N", 0.6667, 0.8333, 0.4044], ["N", 0.5, 0.0, 0.4044], ["N", 0.6667, 0.3333, 0.4044], ["N", 0.8333, 0.6667, 0.4044], ["N", 0.8333, 0.1667, 0.4044], ["Ga", 0.0, 0.5, 0.3641], ["Ga", 0.1667, 0.8333, 0.3641], ["Ga", 0.0, 0.0, 0.3641], ["Ga", 0.1667, 0.3333, 0.3641], ["Ga", 0.3333, 0.6667, 0.3641], ["Ga", 0.3333, 0.1667, 0.3641], ["Ga", 0.5, 0.5, 0.3641], ["Ga", 0.6667, 0.8333, 0.3641], ["Ga", 0.5, 0.0, 0.3641], ["Ga", 0.6667, 0.3333, 0.3641], ["Ga", 0.8333, 0.6667, 0.3641], ["Ga", 0.8333, 0.1667, 0.3641], ["N", 0.1667, 0.6667, 0.3509], ["N", 0.3333, 1.0, 0.3509], ["N", 0.1667, 0.1667, 0.3509], ["N", 0.3333, 0.5, 0.3509], ["N", 0.5, 0.8333, 0.3509], ["N", 0.5, 0.3333, 0.3509], ["N", 0.6667, 0.6667, 0.3509], ["N", 0.8333, 1.0, 0.3509], ["N", 0.6667, 0.1667, 0.3509], ["N", 0.8333, 0.5, 0.3509], ["N", 0.0, 0.8333, 0.3509], ["N", 1.0, 0.3333, 0.3509], ["H", 0.3333, 1.0, 0.3299], ["H", 0.1667, 0.1667, 0.3299], ["H", 0.3333, 0.5, 0.3299], ["H", 0.5, 0.8333, 0.3299], ["H", 0.6667, 0.6667, 0.3299], ["H", 0.6667, 0.1667, 0.3299], ["H", 0.8333, 0.5, 0.3299], ["H", 0.0, 0.8333, 0.3299], ["H", 1.0, 0.3333, 0.3299], ["Ga", 0.0075, 0.5104, 0.0041], ["Ga", 0.1614, 0.8276, 0.0008], ["Ga", 0.0004, 0.002, 0.001], ["Ga", 0.1675, 0.334, 0.0001], ["Ga", 0.3336, 0.6658, 0.001], ["Ga", 0.3272, 0.1549, 0.9985], ["Ga", 0.4966, 0.5009, 0.9965], ["Ga", 0.6658, 0.8326, 0.9993], ["Ga", 0.5011, 0.9996, 0.0], ["Ga", 0.6687, 0.3327, 0.9997], ["Ga", 0.8304, 0.6636, 0.999], ["Ga", 0.8311, 0.1683, 0.0007], ["N", 0.1719, 0.6691, 0.0159], ["N", 0.3311, 0.9924, 0.0136], ["N", 0.1677, 0.1665, 0.013], ["N", 0.3339, 0.4987, 0.0141], ["N", 0.5013, 0.8341, 0.0129], ["N", 0.4976, 0.3295, 0.0099], ["N", 0.6631, 0.6647, 0.0124], ["N", 0.8335, 0.0023, 0.0134], ["N", 0.6658, 0.1681, 0.0137], ["N", 0.8341, 0.4987, 0.0132], ["N", 0.9947, 0.8331, 0.013], ["N", 0.9988, 0.3361, 0.0127], ["Ga", 0.1686, 0.6678, 0.055], ["Ga", 0.3335, 0.999, 0.0535], ["Ga", 0.1673, 0.1668, 0.0533], ["Ga", 0.334, 0.5, 0.0534], ["Ga", 0.5004, 0.8334, 0.0532], ["Ga", 0.4992, 0.3333, 0.0521], ["Ga", 0.6653, 0.6662, 0.0526], ["Ga", 0.8331, 0.9996, 0.0535], ["Ga", 0.6664, 0.1667, 0.0537], ["Ga", 0.8328, 0.5, 0.0538], ["Ga", 0.9989, 0.8332, 0.0534], ["Ga", 0.0003, 0.333, 0.0536], ["N", 0.0, 0.5, 0.0667], ["N", 0.1667, 0.8333, 0.0667], ["N", 0.0, 0.0, 0.0667], ["N", 0.1667, 0.3333, 0.0667], ["N", 0.3333, 0.6667, 0.0667], ["N", 0.3333, 0.1667, 0.0667], ["N", 0.5, 0.5, 0.0667], ["N", 0.6667, 0.8333, 0.0667], ["N", 0.5, 0.0, 0.0667], ["N", 0.6667, 0.3333, 0.0667], ["N", 0.8333, 0.6667, 0.0667], ["N", 0.8333, 0.1667, 0.0667], ["Ga", 0.0, 0.5, 0.107], ["Ga", 0.1667, 0.8333, 0.107], ["Ga", 0.0, 0.0, 0.107], ["Ga", 0.1667, 0.3333, 0.107], ["Ga", 0.3333, 0.6667, 0.107], ["Ga", 0.3333, 0.1667, 0.107], ["Ga", 0.5, 0.5, 0.107], ["Ga", 0.6667, 0.8333, 0.107], ["Ga", 0.5, 0.0, 0.107], ["Ga", 0.6667, 0.3333, 0.107], ["Ga", 0.8333, 0.6667, 0.107], ["Ga", 0.8333, 0.1667, 0.107], ["N", 0.1667, 0.6667, 0.1202], ["N", 0.3333, 1.0, 0.1202], ["N", 0.1667, 0.1667, 0.1202], ["N", 0.3333, 0.5, 0.1202], ["N", 0.5, 0.8333, 0.1202], ["N", 0.5, 0.3333, 0.1202], ["N", 0.6667, 0.6667, 0.1202], ["N", 0.8333, 1.0, 0.1202], ["N", 0.6667, 0.1667, 0.1202], ["N", 0.8333, 0.5, 0.1202], ["N", 0.0, 0.8333, 0.1202], ["N", 1.0, 0.3333, 0.1202], ["Ga", 0.1667, 0.6667, 0.1606], ["Ga", 0.3333, 1.0, 0.1606], ["Ga", 0.1667, 0.1667, 0.1606], ["Ga", 0.3333, 0.5, 0.1606], ["Ga", 0.5, 0.8333, 0.1606], ["Ga", 0.5, 0.3333, 0.1606], ["Ga", 0.6667, 0.6667, 0.1606], ["Ga", 0.8333, 1.0, 0.1606], ["Ga", 0.6667, 0.1667, 0.1606], ["Ga", 0.8333, 0.5, 0.1606], ["Ga", 0.0, 0.8333, 0.1606], ["Ga", 1.0, 0.3333, 0.1606], ["N", 0.0, 0.5, 0.1737], ["N", 0.1667, 0.8333, 0.1737], ["N", 0.0, 0.0, 0.1737], ["N", 0.1667, 0.3333, 0.1737], ["N", 0.3333, 0.6667, 0.1737], ["N", 0.3333, 0.1667, 0.1737], ["N", 0.5, 0.5, 0.1737], ["N", 0.6667, 0.8333, 0.1737], ["N", 0.5, 0.0, 0.1737], ["N", 0.6667, 0.3333, 0.1737], ["N", 0.8333, 0.6667, 0.1737], ["N", 0.8333, 0.1667, 0.1737], ["Ga", 0.0, 0.5, 0.2141], ["Ga", 0.1667, 0.8333, 0.2141], ["Ga", 0.0, 0.0, 0.2141], ["Ga", 0.1667, 0.3333, 0.2141], ["Ga", 0.3333, 0.6667, 0.2141], ["Ga", 0.3333, 0.1667, 0.2141], ["Ga", 0.5, 0.5, 0.2141], ["Ga", 0.6667, 0.8333, 0.2141], ["Ga", 0.5, 0.0, 0.2141], ["Ga", 0.6667, 0.3333, 0.2141], ["Ga", 0.8333, 0.6667, 0.2141], ["Ga", 0.8333, 0.1667, 0.2141], ["N", 0.1667, 0.6667, 0.2273], ["N", 0.3333, 1.0, 0.2273], ["N", 0.1667, 0.1667, 0.2273], ["N", 0.3333, 0.5, 0.2273], ["N", 0.5, 0.8333, 0.2273], ["N", 0.5, 0.3333, 0.2273], ["N", 0.6667, 0.6667, 0.2273], ["N", 0.8333, 1.0, 0.2273], ["N", 0.6667, 0.1667, 0.2273], ["N", 0.8333, 0.5, 0.2273], ["N", 0.0, 0.8333, 0.2273], ["N", 1.0, 0.3333, 0.2273], ["H", 0.3333, 1.0, 0.2483], ["H", 0.1667, 0.1667, 0.2483], ["H", 0.3333, 0.5, 0.2483], ["H", 0.5, 0.8333, 0.2483], ["H", 0.6667, 0.6667, 0.2483], ["H", 0.6667, 0.1667, 0.2483], ["H", 0.8333, 0.5, 0.2483], ["H", 0.0, 0.8333, 0.2483], ["H", 1.0, 0.3333, 0.2483], ["Ge", 0.7687, 0.4926, 0.9404], ["Ge", 0.6231, 0.6105, 0.84], ["O", 0.7422, 0.3517, 0.7128], ["O", 0.5292, 0.2033, 0.7605], ["O", 0.7545, 0.5957, 0.9648], ["O", 0.9648, 0.9806, 0.8427], ["O", 0.187, 0.6247, 0.8696], ["O", 0.9914, 0.8649, 0.7405], ["O", 0.4308, 0.3002, 0.8741], ["O", 0.2519, 0.4971, 0.9157], ["Ge", 0.0625, 0.8013, 0.7653], ["Ge", 0.0582, 0.7316, 0.9359], ["O", 0.1077, 0.9185, 0.7932], ["Ge", 0.6091, 0.3955, 0.8818], ["O", 0.2395, 0.1268, 0.7483], ["O", 0.0414, 0.5577, 0.7185], ["Ge", 0.0915, 0.1484, 0.8299], ["O", 0.5148, 0.0203, 0.9624], ["O", 0.9512, 0.9656, 0.6121], ["O", 0.938, 0.5548, 0.9263], ["O", 0.2949, 0.5895, 0.6672], ["Ge", 0.8992, 0.3945, 0.7292], ["O", 0.9779, 0.0148, 0.9622], ["O", 0.406, 0.7679, 0.8339], ["O", 0.8864, 0.3733, 0.765], ["O", 0.1415, 0.094, 0.6553], ["O", 0.3422, 0.7005, 0.7212], ["Ge", 0.1899, 0.6513, 0.7398], ["O", 0.4143, 0.0119, 0.8012], ["O", 0.8079, 0.1499, 0.9624], ["O", 0.3024, 0.6452, 0.9642], ["Ge", 0.236, 0.25, 0.6378], ["O", 0.0608, 0.4851, 0.6154], ["O", 0.0881, 0.6633, 0.6571], ["O", 0.1775, 0.2893, 0.8532], ["O", 0.6325, 0.0183, 0.6994], ["O", 0.1635, 0.5444, 0.7683], ["Ge", 0.5271, 0.8456, 0.8601], ["O", 0.3897, 0.0424, 0.7118], ["O", 0.4065, 0.5416, 0.8683], ["O", 0.581, 0.0199, 0.8624], ["O", 0.2296, 0.8513, 0.925], ["Ge", 0.8141, 0.0064, 0.9493], ["O", 0.6359, 0.31, 0.6173], ["O", 0.6574, 0.7951, 0.8504], ["O", 0.5663, 0.0186, 0.6172], ["O", 0.6527, 0.8113, 0.6117], ["Ge", 0.8712, 0.2456, 0.82], ["O", 0.9274, 0.0612, 0.7564], ["O", 0.6703, 0.7746, 0.7554], ["Ge", 0.3489, 0.5745, 0.7003], ["O", 0.8808, 0.0127, 0.9156], ["O", 0.3522, 0.2288, 0.6147], ["O", 0.5607, 0.1615, 0.6622], ["Ge", 0.2299, 0.7306, 0.8391], ["O", 0.0609, 0.71, 0.9713], ["O", 0.836, 0.201, 0.6141], ["O", 0.4769, 0.3301, 0.7157], ["O", 0.7367, 0.5922, 0.721], ["Ge", 0.3015, 0.0349, 0.9315], ["Ge", 0.0183, 0.986, 0.9265], ["Ge", 0.9678, 0.9749, 0.6471], ["O", 0.9443, 0.629, 0.7734], ["O", 0.5691, 0.8205, 0.6621], ["Ge", 0.0741, 0.279, 0.699], ["O", 0.7248, 0.1609, 0.9124], ["O", 0.6351, 0.4282, 0.9168], ["O", 0.1346, 0.6769, 0.8097], ["Ge", 0.359, 0.3777, 0.8533], ["O", 0.6999, 0.3234, 0.9593], ["O", 0.1599, 0.3432, 0.9629], ["Ge", 0.6483, 0.4318, 0.7028], ["O", 0.7657, 0.703, 0.8174], ["O", 0.9562, 0.4247, 0.8181], ["O", 0.2371, 0.894, 0.8449], ["O", 0.9459, 0.8156, 0.6588], ["O", 0.2469, 0.1435, 0.8224], ["O", 0.1863, 0.0796, 0.9135], ["O", 0.3643, 0.8843, 0.6657], ["Ge", 0.7169, 0.174, 0.876], ["Ge", 0.4863, 0.0235, 0.6859], ["O", 0.2641, 0.0619, 0.9651], ["O", 0.5191, 0.6094, 0.7037], ["Ge", 0.7121, 0.9377, 0.6822], ["Ge", 0.6164, 0.1545, 0.94], ["Ge", 0.7506, 0.9524, 0.7651], ["O", 0.1306, 0.2894, 0.6154], ["O", 0.1662, 0.8572, 0.6167], ["Ge", 0.2624, 0.7153, 0.6532], ["O", 0.6888, 0.5644, 0.8679], ["O", 0.4721, 0.1392, 0.9197], ["Ge", 0.3151, 0.6062, 0.8877], ["O", 0.0654, 0.1183, 0.7057], ["O", 0.9581, 0.8077, 0.9254], ["Ge", 0.0592, 0.0454, 0.7377], ["O", 0.6539, 0.4543, 0.6667], ["O", 0.9962, 0.1975, 0.8085], ["O", 0.089, 0.311, 0.6631], ["O", 0.8472, 0.3171, 0.6564], ["Ge", 0.6733, 0.7069, 0.7228], ["O", 0.3826, 0.3673, 0.6571], ["O", 0.7764, 0.8633, 0.7049], ["O", 0.8586, 0.1987, 0.8558], ["Ge", 0.6944, 0.2099, 0.6368], ["Ge", 0.013, 0.5227, 0.7871], ["Ge", 0.2567, 0.9892, 0.8143], ["Ge", 0.9898, 0.3325, 0.6356], ["Ge", 0.8094, 0.8747, 0.8254], ["O", 0.8902, 0.6304, 0.6131], ["Ge", 0.4063, 0.1742, 0.7343], ["O", 0.8542, 0.032, 0.6602], ["O", 0.7503, 0.9473, 0.8018], ["O", 0.4797, 0.4643, 0.8253], ["Ge", 0.5717, 0.1025, 0.782], ["O", 0.9282, 0.2645, 0.7149], ["O", 0.6945, 0.3147, 0.8679], ["Ge", 0.5358, 0.3927, 0.6385], ["O", 0.4604, 0.7757, 0.8926], ["O", 0.5726, 0.5195, 0.6141], ["O", 0.2323, 0.4089, 0.713], ["O", 0.4535, 0.4962, 0.9598], ["Ge", 0.0169, 0.7432, 0.6359], ["O", 0.2123, 0.813, 0.7505], ["O", 0.6303, 0.0113, 0.7608], ["O", 0.681, 0.8508, 0.9615], ["Ge", 0.3008, 0.4982, 0.9502], ["O", 0.6987, 0.1777, 0.8082], ["O", 0.359, 0.735, 0.6199], ["Ge", 0.5437, 0.8527, 0.6283]]}, "definitions": "The barrier for holes is the channel's valence edge less the insulator's, and that for electrons is the insulator's conduction edge less the channel's. By our own rule, the glass's valence edge passes over one filled level for every 20 anions, which in oxides usually puts it 0.2 to 0.7 eV under the highest, and with nitrogen can put it further. Its conduction edge passes over up to as many empty levels that are spread over fewer than ten atoms.", "run_times": ["r²SCAN and HSE06 on the channel's crystal (4 atoms): 11 s on 16 vCPUs (Intel Xeon).", "melt, quench and vibrations of the glass with PET-MAD, 6 runs (114 atoms): 2,234 to 2,953 s each on 4 vCPUs (AMD EPYC).", "r²SCAN relaxation of the glass in the DFT code, 6 runs (114 atoms): 148 to 634 s each on 16 vCPUs (AMD EPYC, Intel Xeon).", "levels of the glass in the DFT code, once with HSE06 and twice with dielectric-dependent PBE0, 6 runs (114 atoms): 408 to 4,064 s each on 16 vCPUs (AMD EPYC, Intel Xeon).", "melt and quench of the insulator on the channel with PET-MAD, 10 runs (297 atoms): 1,083 to 3,598 s each on 16 vCPUs (AMD EPYC).", "r²SCAN relaxation of the stack in the DFT code, 10 runs (387 atoms): 411 to 898 s each on 16 vCPUs (AMD EPYC, Intel Xeon)."]}